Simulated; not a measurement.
{"material": "amorphous Pr₀.₇Ba₀.₃O₀.₈₂N₀.₃₅ on GaN", "family": "amorphous insulators on GaN and silicon carbide", "design": {"channel": "GaN", "host": "Pr", "guest": "Ba", "share": 0.3, "nitrogen": 0.3}, "what": "one cell of amorphous Pr₀.₇Ba₀.₃O₀.₈₂N₀.₃₅", "formula": "Ba12Pr28N14O33", "method": "Quenched from the melt with the learned potential PET-MAD, which also gave the vibrations, and relaxed with its cell in r²SCAN (our DFT code). The gap with vibrations is from one snapshot, so its difference from the gap at rest is noisy. A gap is at Γ. It passes over one filled level for every 20 anions, and up to as many empty ones that are spread over fewer than ten atoms. The optical permittivity is from r²SCAN in VASP.", "check_against_measurements": {"summary": "Barriers for holes were compared with 18 photoemission values from three groups, mostly of simple oxides on GaN. A change of insulator within one group's values was 0.63 eV off, against 1.03 eV for predicting no change, but among the metal oxides alone it was hardly better than predicting no change. Barriers for electrons failed the same check (1.6 eV off, no better than no change), and oxynitrides, the interface's own dipole and the other properties are unchecked.", "properties": {"barrier for holes": {"bar": "missed, with an error in a change of 0.63 eV, where 0.5 was allowed and predicting no change gives 1.03", "least_change_taken_as_resolved": "0.65 eV"}}, "failed": {"barrier for electrons": "an error in a change of 1.63 eV, against a bar of 0.50 and 1.60 for predicting no change"}}, "known_limit": "Against 12 measured cases on GaN and SiC, ten of this method's conduction edges were within about 0.8 eV, as often high as low. MgO's was about 3 eV too low, and that of an oxide of Al and Ti 1.5 eV too high. So a change in the barrier for electrons between insulators was no better than predicting none. Where our DFT code holds a lanthanide's 4f shell in the core, it uses pslibrary's PAW files with an added f projector. That projector was set by agreement with VASP, so a repeat in VASP isn't wholly independent.", "caveats": ["The learned potential treated Pr as La. DFT has Pr with its 4f shell in the core, so the edges leave out any 4f levels.", "By our own rule, a cell is partly crystallised if its cations' strongest Bragg peak is over half a perfect crystal's. Glassy ones have 0.15 to 0.4 of it, and some lie between.", "The hybrid's gaps of these glasses can miss those of real films by about 2 eV either way. Silica's is 9.9 eV against a measured 8.9 (Afanas'ev and Stesmans, 2000), and MgO's barriers on GaN are 2.3 eV for holes and 0.1 for electrons, against a measured 1.2 and 2.8 (Supardan and colleagues, 2019)."], "quench_ps": 13.8, "partly_crystallised": false, "density_g_cm3": 5.161, "optical_permittivity_zz": 4.193, "gap_ev": {"r2scan": 1.589, "hse06": 2.182, "dielectric_dependent_pbe0": 2.811, "dielectric_dependent_pbe0_with_vibrations": 2.79}, "cations": {"Ba": {"anions_around": 4.417, "median_bond_angstrom": 2.677}, "Pr": {"anions_around": 4.929, "median_bond_angstrom": 2.408}}, "largest_force_left_ev_angstrom": 0.05, "structure_from_learned_potential": {"lattice_angstrom": [[12.785, 0.0, 0.0], [0.0, 12.785, 0.0], [0.0, 0.0, 12.785]], "sites_fractional": [["Pr", 0.0073, 0.1644, 0.1244], ["Ba", 0.21, 0.7606, 0.2332], ["Pr", 0.2126, 0.9626, 0.4472], ["N", 0.0744, 0.8443, 0.3841], ["Pr", 0.3783, 0.4952, 0.4615], ["Pr", 0.5461, 0.8317, 0.1468], ["N", 0.5226, 0.3889, 0.3945], ["O", 0.6071, 0.9477, 0.2759], ["Ba", 0.1889, 0.3862, 0.136], ["Pr", 0.9414, 0.6881, 0.266], ["Pr", 0.4221, 0.7633, 0.458], ["Pr", 0.12, 0.9532, 0.9634], ["O", 0.4842, 0.6079, 0.5576], ["N", 0.2748, 0.085, 0.5805], ["Pr", 0.8426, 0.5466, 0.5047], ["Pr", 0.6607, 0.2697, 0.3948], ["O", 0.7008, 0.1645, 0.9638], ["Ba", 0.3441, 0.9268, 0.7076], ["O", 0.1928, 0.2799, 0.7934], ["O", 0.5497, 0.1677, 0.2829], ["O", 0.0439, 0.4881, 0.7946], ["O", 0.751, 0.0028, 0.7765], ["Ba", 0.6351, 0.5669, 0.2724], ["Pr", 0.0281, 0.3262, 0.8639], ["O", 0.7361, 0.5212, 0.6619], ["Pr", 0.9301, 0.9661, 0.3873], ["Ba", 0.3127, 0.1813, 0.9202], ["N", 0.5686, 0.1588, 0.5267], ["O", 0.1663, 0.1127, 0.0494], ["Pr", 0.8575, 0.9072, 0.1133], ["O", 0.2206, 0.8805, 0.0892], ["Ba", 0.5814, 0.4165, 0.616], ["Ba", 0.322, 0.0348, 0.1594], ["N", 0.5392, 0.885, 0.5202], ["Pr", 0.7388, 0.7019, 0.9829], ["O", 0.7926, 0.9301, 0.5253], ["N", 0.8408, 0.8383, 0.2856], ["Pr", 0.8466, 0.1171, 0.8671], ["O", 0.3485, 0.2803, 0.0947], ["O", 0.718, 0.6534, 0.4472], ["O", 0.3473, 0.9029, 0.3337], ["N", 0.1932, 0.0168, 0.8163], ["Pr", 0.634, 0.0175, 0.6269], ["Pr", 0.9355, 0.2518, 0.557], ["O", 0.6085, 0.6671, 0.0962], ["N", 0.2057, 0.5556, 0.5187], ["O", 0.9511, 0.0298, 0.9911], ["O", 0.0395, 0.1053, 0.4839], ["Pr", 0.8733, 0.5743, 0.7681], ["O", 0.0634, 0.2871, 0.2681], ["Pr", 0.1634, 0.2206, 0.4048], ["Ba", 0.6883, 0.1032, 0.166], ["N", 0.9534, 0.3195, 0.0408], ["N", 0.1003, 0.3318, 0.5375], ["O", 0.9401, 0.6802, 0.6328], ["O", 0.3661, 0.3843, 0.6074], ["O", 0.9141, 0.7401, 0.0643], ["O", 0.7335, 0.3037, 0.2163], ["Ba", 0.7437, 0.3644, 0.0203], ["Pr", 0.6915, 0.828, 0.3949], ["O", 0.4775, 0.9858, 0.05], ["N", 0.9903, 0.6025, 0.4171], ["Pr", 0.6014, 0.0051, 0.9199], ["Ba", 0.8765, 0.8629, 0.6942], ["Ba", 0.6346, 0.7021, 0.6423], ["Pr", 0.0939, 0.7119, 0.5277], ["N", 0.8288, 0.3607, 0.4441], ["Pr", 0.8867, 0.3763, 0.2621], ["O", 0.8413, 0.5381, 0.207], ["O", 0.5301, 0.7324, 0.3148], ["O", 0.894, 0.0643, 0.2268], ["Pr", 0.1882, 0.4344, 0.6616], ["O", 0.2602, 0.8246, 0.5454], ["Pr", 0.4898, 0.0257, 0.3847], ["O", 0.7704, 0.7262, 0.7982], ["N", 0.6929, 0.8828, 0.0355], ["Pr", 0.4213, 0.291, 0.2586], ["N", 0.9487, 0.2141, 0.7428], ["Ba", 0.9886, 0.5566, 0.0342], ["Pr", 0.3959, 0.2123, 0.5455], ["O", 0.3341, 0.153, 0.3596], ["O", 0.8177, 0.5335, 0.936], ["Pr", 0.1097, 0.476, 0.3838], ["O", 0.1061, 0.5703, 0.2042], ["O", 0.2742, 0.3858, 0.3288], ["Pr", 0.1339, 0.1309, 0.6899], ["O", 0.5122, 0.0136, 0.7637]]}, "structure_after_r2scan": {"lattice_angstrom": [[12.644, -0.154, 0.133], [-0.154, 12.717, 0.394], [0.133, 0.394, 12.657]], "sites_fractional": [["Pr", 0.0091, 0.1614, 0.1264], ["Ba", 0.304, 0.6943, 0.1978], ["Pr", 0.2412, 0.9582, 0.4537], ["N", 0.08, 0.8855, 0.4166], ["Pr", 0.3986, 0.4753, 0.4454], ["Pr", 0.5474, 0.8481, 0.1195], ["N", 0.5279, 0.384, 0.355], ["O", 0.6308, 0.9284, 0.2572], ["Ba", 0.1792, 0.3803, 0.1369], ["Pr", 0.0307, 0.7799, 0.282], ["Pr", 0.4137, 0.7357, 0.4777], ["Pr", 0.0647, 0.9279, 0.983], ["O", 0.5019, 0.5806, 0.5691], ["N", 0.2547, 0.0833, 0.591], ["Pr", 0.8556, 0.5695, 0.4867], ["Pr", 0.6517, 0.2637, 0.3834], ["O", 0.6773, 0.1778, 0.9377], ["Ba", 0.2999, 0.9141, 0.7357], ["O", 0.189, 0.2568, 0.7977], ["O", 0.5491, 0.1576, 0.267], ["O", 0.0614, 0.4951, 0.7632], ["O", 0.7304, 0.0098, 0.7703], ["Ba", 0.6353, 0.5606, 0.2669], ["Pr", 0.0383, 0.3358, 0.859], ["O", 0.7661, 0.5229, 0.6594], ["Pr", 0.9294, 0.0026, 0.402], ["Ba", 0.3092, 0.1714, 0.9373], ["N", 0.5574, 0.1319, 0.507], ["O", 0.1546, 0.0805, 0.0446], ["Pr", 0.8238, 0.9282, 0.139], ["O", 0.1596, 0.8343, 0.1273], ["Ba", 0.6107, 0.419, 0.6014], ["Ba", 0.2866, 0.9907, 0.1662], ["N", 0.5514, 0.8653, 0.513], ["Pr", 0.7539, 0.7343, 0.9692], ["O", 0.7912, 0.9438, 0.5207], ["N", 0.8712, 0.8542, 0.301], ["Pr", 0.8327, 0.1167, 0.8676], ["O", 0.3389, 0.278, 0.0898], ["O", 0.7096, 0.654, 0.4384], ["O", 0.3641, 0.8715, 0.3369], ["N", 0.0965, 0.9566, 0.7985], ["Pr", 0.6287, 0.0001, 0.6124], ["Pr", 0.928, 0.2831, 0.5714], ["O", 0.6119, 0.6845, 0.0881], ["N", 0.232, 0.5682, 0.5107], ["O", 0.9238, 0.0419, 0.0126], ["O", 0.0088, 0.1313, 0.5192], ["Pr", 0.8932, 0.5857, 0.7654], ["O", 0.0629, 0.2627, 0.2775], ["Pr", 0.1661, 0.2214, 0.4258], ["Ba", 0.6876, 0.1337, 0.1405], ["N", 0.9745, 0.3218, 0.0395], ["N", 0.0958, 0.3548, 0.5292], ["O", 0.9432, 0.6978, 0.6241], ["O", 0.3769, 0.358, 0.6062], ["O", 0.9148, 0.8006, 0.0435], ["O", 0.7441, 0.3003, 0.2154], ["Ba", 0.7802, 0.4022, 0.0298], ["Pr", 0.7121, 0.8318, 0.399], ["O", 0.4414, 0.9738, 0.0234], ["N", 0.0165, 0.6338, 0.4045], ["Pr", 0.5811, 0.0282, 0.8968], ["Ba", 0.8958, 0.8814, 0.6944], ["Ba", 0.6423, 0.6952, 0.6446], ["Pr", 0.1082, 0.7136, 0.5414], ["N", 0.8104, 0.379, 0.4481], ["Pr", 0.8942, 0.3645, 0.2778], ["O", 0.8504, 0.5149, 0.1892], ["O", 0.4378, 0.6323, 0.3313], ["O", 0.8745, 0.0843, 0.2378], ["Pr", 0.2052, 0.4301, 0.6499], ["O", 0.2723, 0.8161, 0.5715], ["Pr", 0.4965, 0.0091, 0.371], ["O", 0.7776, 0.7375, 0.789], ["N", 0.6797, 0.9091, 0.0122], ["Pr", 0.4065, 0.2675, 0.2579], ["N", 0.9383, 0.2296, 0.7559], ["Ba", 0.9902, 0.6087, 0.0814], ["Pr", 0.4098, 0.177, 0.6147], ["O", 0.3164, 0.1124, 0.3387], ["O", 0.8508, 0.5738, 0.9449], ["Pr", 0.1302, 0.4954, 0.3853], ["O", 0.1632, 0.5615, 0.1979], ["O", 0.274, 0.3641, 0.3427], ["Pr", 0.1032, 0.1186, 0.6992], ["O", 0.4736, 0.0485, 0.7437]]}, "run_times": ["r²SCAN and HSE06 on the channel's crystal in our DFT code (4 atoms): 11 s on 16 vCPUs (Intel Xeon).", "melt, quench and vibrations of the glass with PET-MAD, 6 runs (87 atoms): 2,075 to 2,627 s each on 4 vCPUs (AMD EPYC).", "r²SCAN relaxation of the glass in our DFT code, 6 runs (87 atoms): 172 to 889 s each on 16 vCPUs (AMD EPYC).", "levels of the glass in our DFT code, once with HSE06 and twice with dielectric-dependent PBE0, 6 runs (87 atoms): 322 to 869 s each on 16 vCPUs (AMD EPYC, Intel Xeon).", "melt and quench of the insulator on the channel with PET-MAD, 10 runs (278 atoms): 1,157 to 2,460 s each on 16 vCPUs (AMD EPYC).", "r²SCAN relaxation of the stack in our DFT code, 10 runs (368 atoms): 766 to 3,175 s each on 16 vCPUs (AMD EPYC, Intel Xeon)."]}